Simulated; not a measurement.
{"formula": "ZrCuIn", "space_group": "Cmcm", "property": "Bader charges", "method": {"name": "r²SCAN, with Bader's analysis of the density", "program": "our DFT code", "known_error": "In our tests on over 100 crystals, our DFT code's and VASP's mean charges of an element differed by 0.01 e in the median, and by about 0.3 e at most, in perchlorates, where our DFT code's match a calculation with all the electrons."}, "notes": ["A Bader charge is not an oxidation state: in a salt it's usually smaller, and in an alloy it also counts how the atoms share the space.", "Our own script averages the atoms' charges, and gives any maximum of the density on a bond between two like atoms of a non-metal or metalloid to those atoms.", "Electrons between the atoms, as in an electride, count as an atom's unless the density has a maximum there."], "structure": {"cell": {"a": 4.426, "b": 11.167, "c": 4.427}, "sites": [["Zr", "4c", 0, 0.1054, 0.25], ["Cu", "4c", 0, 0.752, 0.25], ["In", "4c", 0, 0.4008, 0.25]], "relaxed_in": "r²SCAN", "starting_structure": "a calculated one from the Alexandria database"}, "values": {"mean_charges_e": {"Zr": 1.17, "Cu": -0.72, "In": -0.45}, "mean_basin_volumes_Å3": {"Zr": 16.5, "Cu": 16.1, "In": 22.1}}, "ground_state": {"method": "r²SCAN", "program": "our DFT code", "energy_above_hull_meV_per_atom": 29, "magnetic_order": "none"}, "notes_on_the_results": {"notes": ["The remaining notes are on the crystal's structure and ground state.", "Another structure of this formula, one built by analogy with a form of ZrAuIn, in space group F-43m, lies 23 meV per atom below the crystal."]}, "run_times": {"this_property": ["Our DFT code, r²SCAN single point with Bader charges (6 atoms, 864 k-points): 26 s on 4 vCPUs (AMD EPYC)."]}}